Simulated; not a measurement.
{"formula": "CoNi2CuN", "space_group": "P4/mmm", "property": "Bader charges", "method": {"name": "r²SCAN, with Bader's analysis of the density", "program": "our DFT code", "known_error": "In our tests on over 100 crystals, our DFT code's and VASP's mean charges of an element differed by 0.01 e in the median, and by about 0.3 e at most, in perchlorates, where our DFT code's match a calculation with all the electrons."}, "notes": ["A Bader charge is not an oxidation state: in a salt it's usually smaller, and in an alloy it also counts how the atoms share the space.", "Our own script averages the atoms' charges, and gives any maximum of the density on a bond between two like atoms of a non-metal or metalloid to those atoms.", "Electrons between the atoms, as in an electride, count as an atom's unless the density has a maximum there.", "The remaining notes are on the crystal's structure and ground state.", "r²SCAN can give a metal moments that are too large, or that the real one lacks, and can choose the wrong order."], "values": {"mean_charges_e": {"Co": 0.6, "Ni": 0.35, "Cu": -0.01, "N": -1.29}, "mean_basin_volumes_Å3": {"Co": 10.2, "Ni": 10.5, "Cu": 12.4, "N": 7.6}}, "structure": {"cell": {"a": 3.722, "c": 3.699}, "sites": [["Co", "1a", 0, 0, 0], ["Ni", "2e", 0, 0.5, 0.5], ["Cu", "1c", 0.5, 0.5, 0], ["N", "1b", 0, 0, 0.5]], "relaxed_in": "r²SCAN", "starting_structure": "a calculated one from the Alexandria database"}, "ground_state": {"method": "r²SCAN", "program": "our DFT code", "energy_above_hull_meV_per_atom": 26, "magnetic_order": "ferromagnetic"}, "run_times": {"this_property": ["Our DFT code, r²SCAN single point with Bader charges (5 atoms, 1,936 k-points, spin-polarised): 80 s on 4 vCPUs (AMD EPYC)."]}}